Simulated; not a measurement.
{"material": "amorphous Ge₁₆Se₇₅Te₉", "family": "infrared chalcogenide glasses", "design": {"base": "Se", "second": "Te", "second_percent": 9, "third": "Ge", "third_percent": 16, "fourth": null, "fourth_percent": 0}, "nominal_atomic_percent": {"Ge": 16.0, "Se": 75.0, "Te": 9.0}, "method": "A learned potential (a NEP) cooled 6 melts of about 100 atoms (starting temperature 1200 K) at 0.7 K/ps, under 0.3 GPa, and another, PET-MAD, annealed them. r²SCAN+rVV10 then relaxed each glass's atoms and volume at 0 K. The melts were cooled under a load, which was chosen to bring six trial glasses near their measured densities. So fast a quench leaves more disorder than a real glass has, and the composition may really crystallise or unmix. VASP then calculated the cells in r²SCAN+rVV10 at one k-point, without spin. A cell counts as relaxed if no force is over 0.15 eV/Å. A learned potential proposes how the ions follow a strain or a field, and directions in which it slides are pinned. That can leave one cell's modulus a fifth too high. The moduli are Voigt's averages, an upper bound. Neighbours are counted within 0.4 Å of the sum of their covalent radii but not across four-membered rings, and their means are over the atoms. The mean bond length averages each kind of bond's median. The formation energy is from the elements' crystals and molecules, whose runs had their own cutoff and k-meshes, with no correction. The electrons' responses are plain r²SCAN's. The spectrum is of independent electrons on a finer mesh, with the empty bands raised by HSE06's shift. Tauc's line is fitted where α is 100,000 to 400,000 per cm. The index is at 1550 nm, from that spectrum alone. The index leaves out the defects' absorption, below the Tauc gap or under 0.25 eV in r²SCAN. A nearly gapless cell's index can be a fifth from the others'.", "check_against_measurements": {"summary": "Against measurements on chalcogenide films and glasses, this method's mean error, and its root-mean-square error in a change, were: density 3% low and 4% (32 cases, and 1 with no value); Young's modulus 14% low and 20% (32 cases); index 7% high and 11% (18 cases); dielectric constant κ 4% high and 24% (8 cases, and 2 with no value); Tauc gap 22% low and 29% (27 cases). Over amorphous materials of all sorts, they were 1% high and 2% for 50 bond lengths, and 1% high and 13% for 53 coordination numbers. Between like materials the Tauc gap did no better than predicting no change. There were too few cases to judge dielectric constant κ. No formation energy or thermal conductivity was compared.", "properties": {"density": {"bar": "met", "least_change_taken_as_resolved": "10%"}, "Young's modulus": {"bar": "missed, with an error in a change of 20%, against a bar of 13% and 44% for predicting no change", "least_change_taken_as_resolved": "22%"}, "refractive index": {"bar": "missed, with an error in a change of 11%, against a bar of 3.5% and 22% for predicting no change", "least_change_taken_as_resolved": "13%"}, "mean bond length": {"bar": "missed, with an error in a change of 2.7% among films, against a bar of 2% and 22% for predicting no change", "least_change_taken_as_resolved": "4%"}, "mean coordination number": {"bar": "missed, with an error in a change of 13% (15% among films), against a bar of 10% and 69% for predicting no change", "least_change_taken_as_resolved": "17%"}}, "failed": {"Tauc gap, between like materials": "an error in a change of 29%, against a bar of 9% and 24% for predicting no change"}}, "remarks": ["Tauc's line is fitted to the cells' mean r²SCAN spectrum of independent electrons, raised by that much, where α is 100,000 to 400,000 cm⁻¹."], "density_g_per_cm3": {"mean": 4.371, "standard_error": 0.026, "cells": 6}, "youngs_modulus_gpa": {"mean": 14.313, "standard_error": 0.705, "cells": 6}, "refractive_index": {"mean": 2.704, "standard_error": 0.027, "cells": 4}, "static_dielectric_constant": {"mean": 10.735, "standard_error": 0.372, "cells": 3}, "tauc_gap_ev": {"mean": 1.413, "standard_error": 0.056, "cells": 4}, "mean_coordination": {"mean": 2.337, "standard_error": 0.011, "cells": 6}, "mean_bond_length_angstrom": {"mean": 2.409, "standard_error": 0.001, "cells": 6}, "formation_energy_ev_per_atom": {"mean": -0.054, "standard_error": 0.002, "cells": 6}, "reuss_lower_bound_on_youngs_modulus_gpa": 12.51, "neighbours": {"Ge": {"Se": {"number": 3.958, "median_distance_angstrom": 2.385}, "Te": {"number": 0.042, "median_distance_angstrom": 2.611}}, "Se": {"Ge": {"number": 0.844, "median_distance_angstrom": 2.385}, "Se": {"number": 0.938, "median_distance_angstrom": 2.358}, "Te": {"number": 0.22, "median_distance_angstrom": 2.573}}, "Te": {"Ge": {"number": 0.074, "median_distance_angstrom": 2.611}, "Se": {"number": 1.833, "median_distance_angstrom": 2.573}, "Te": {"number": 0.259, "median_distance_angstrom": 2.816}}}, "spectrum": {"note": "Near and below the gap it includes the defect states that so fast a quench leaves.", "photon_energy_ev": [0.4, 0.9, 1.4, 1.9, 2.4, 2.9, 3.4, 3.9, 4.4], "epsilon_2": [0.0, 0.046, 0.286, 1.677, 4.283, 6.536, 7.668, 7.539, 6.52]}, "notes_on_the_results": {"remarks": ["Cell 2 gave no ions' response. The learned potential, which proposes the ions' moves, kept sliding into other minima.", "HSE06's highest filled and lowest empty levels at Γ, which may be a defect's, lie 1.42, 0.87, 1.50, 1.55 eV apart in the cells. It puts the six levels on each side of the gap 0.54 eV further apart, on average, than r²SCAN does.", "The cells' own indices are 2.686, 2.687, 2.781, 2.659, and those cells' mean density is 4.389 g/cm³."]}, "run_times": ["melt and quench on a learned NEP in LAMMPS, and an anneal on PET-MAD-S 1.6, 6 runs (100 atoms): 1,077 to 1,270 s each on 4 vCPUs (AMD EPYC).", "r²SCAN+rVV10 relaxation in VASP, 6 runs (100 atoms): 763 to 1,814 s each on 16 vCPUs (AMD EPYC).", "r²SCAN response to a field in VASP, 4 runs (100 atoms): 1,074 to 2,493 s each on 16 vCPUs (AMD EPYC, Intel Xeon).", "r²SCAN+rVV10 force constants in VASP, 3 runs (100 atoms): 418 to 681 s each on 16 vCPUs (AMD EPYC, Intel Xeon).", "r²SCAN+rVV10 elastic constants in VASP, 6 runs (100 atoms): 779 to 1,997 s each on 16 vCPUs (AMD EPYC, Intel Xeon).", "HSE06 levels in VASP, 4 runs (100 atoms): 162 to 268 s each on 16 vCPUs (AMD EPYC).", "r²SCAN optical spectrum in VASP, 4 runs (100 atoms): 492 to 1,013 s each on 16 vCPUs (AMD EPYC, Intel Xeon).", "r²SCAN+rVV10 force constants in VASP, with no result: 333 s on 16 vCPUs (AMD EPYC)."]}